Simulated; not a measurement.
{"material": "amorphous Sn₄₉Zn₃₂In₁₉ oxide", "family": "amorphous oxide semiconductors", "design": {"base": "Sn", "second": "Zn", "second_percent": 32, "third": "In", "third_percent": 19, "fourth": null, "fourth_percent": 0}, "nominal_atomic_percent": {"In": 7.35, "O": 61.32, "Sn": 18.96, "Zn": 12.38}, "method": "One cell of this glass, which learned potentials quenched from the melt and DFT then relaxed. One cell's values scatter about the glass's. Springs kept the hot anions from pairing. So fast a quench leaves more disorder than a real glass has, and the composition may really crystallise or unmix. VASP then calculated the cells in r²SCAN+rVV10 at one k-point, without spin. A cell counts as relaxed if no force is over 0.15 eV/Å. A learned potential proposes how the ions follow a strain or a field, and directions in which it slides are pinned. That can leave one cell's modulus a fifth too high. The moduli are Voigt's averages, an upper bound. Neighbours are counted within 1.32 times the cation's usual distance to its three nearest anions, and their means are over the cations. The mean bond length averages each kind of bond's median. The formation energy is from the elements' crystals and molecules, whose runs had their own cutoff and k-meshes, with no correction. The electrons' responses are plain r²SCAN's. The spectrum is of independent electrons on a finer mesh, with the empty bands raised by HSE06's shift. Tauc's line is fitted where α is 30,000 to 200,000 per cm, and no gap is given where it ends well below the cells' lowest transitions. The index is at 633 nm, from ε∞ in a finite field, with that spectrum's dispersion.", "check_against_measurements": {"summary": "Against measurements on dense films and bulk glasses of oxides and oxynitrides, this method's mean error, and its root-mean-square error in a change, were: density 1% low and 5% (45 cases); Young's modulus 18% low and 21% (29 cases); index 1% high and 3% (34 cases); dielectric constant κ 3% low and 37% (76 cases); Tauc gap 13% low and 23% (31 cases, and 1 with no value). Over amorphous materials of all sorts, they were 1% high and 2% for 50 bond lengths, and 1% high and 13% for 53 coordination numbers. No formation energy or thermal conductivity was compared.", "properties": {"density": {"bar": "met", "least_change_taken_as_resolved": "12%"}, "Young's modulus": {"bar": "missed, with an error in a change of 21% (23% among films), against a bar of 11% and 64% for predicting no change", "least_change_taken_as_resolved": "26%"}, "refractive index": {"bar": "missed, with an error in a change of 4.1% among films, against a bar of 3.5% and 19% for predicting no change", "least_change_taken_as_resolved": "7%"}, "dielectric constant κ": {"bar": "missed, with an error in a change of 37% (45% among films), against a bar of 15% and 90% for predicting no change", "least_change_taken_as_resolved": "57%"}, "mean bond length": {"bar": "missed, with an error in a change of 2.7% among films, against a bar of 2% and 22% for predicting no change", "least_change_taken_as_resolved": "4%"}, "mean coordination number": {"bar": "missed, with an error in a change of 13% (15% among films), against a bar of 10% and 69% for predicting no change", "least_change_taken_as_resolved": "17%"}}}, "atoms_in_the_cell": {"In": 8, "O": 62, "Sn": 19, "Zn": 12}, "density_g_per_cm3": 6.548, "youngs_modulus_gpa": 120.643, "mean_coordination": 5.462, "mean_bond_length_angstrom": 2.076, "formation_energy_ev_per_atom": -1.721, "bulk_modulus_gpa": 121.662, "shear_modulus_gpa": 45.194, "failures": [], "structure_from_the_learned_potential": {"cubic_cell_side_angstrom": 10.791, "positions_angstrom": {"In": [[7.905, 1.755, 2.202], [7.68, 5.171, 3.97], [6.916, 8.014, 5.636], [9.915, 7.6, 3.339], [2.155, 8.888, 2.78], [4.435, 5.238, 9.722], [0.144, 3.876, 4.373], [3.926, 0.063, 5.756]], "O": [[3.963, 0.737, 0.447], [5.124, 9.349, 6.673], [7.845, 9.028, 7.161], [6.546, 6.204, 2.186], [6.906, 1.986, 0.039], [10.426, 2.058, 8.734], [1.041, 7.79, 4.402], [0.717, 5.367, 5.841], [5.518, 9.904, 1.696], [8.113, 10.697, 9.057], [9.262, 0.965, 6.572], [1.901, 10.53, 6.211], [3.417, 9.015, 9.042], [0.148, 9.94, 7.844], [6.005, 6.395, 4.887], [3.641, 4.902, 5.78], [0.732, 2.018, 5.208], [3.501, 10.329, 3.776], [1.988, 2.954, 0.206], [6.584, 5.313, 10.302], [8.262, 1.925, 4.38], [7.029, 9.698, 4.499], [6.497, 1.104, 6.456], [8.925, 5.883, 0.497], [7.884, 3.835, 2.234], [7.784, 5.764, 7.449], [10.31, 5.058, 8.403], [9.777, 5.453, 3.188], [1.872, 4.822, 3.338], [5.286, 0.159, 9.178], [2.317, 7.495, 6.663], [2.827, 8.938, 0.767], [4.671, 4.373, 2.954], [0.552, 7.731, 1.776], [9.331, 3.6, 10.411], [4.871, 6.248, 7.974], [3.922, 2.126, 5.713], [4.73, 3.283, 8.521], [8.505, 7.47, 9.578], [0.607, 5.051, 0.346], [5.835, 8.065, 10.356], [10.361, 7.584, 7.302], [4.644, 3.523, 0.438], [5.884, 1.774, 3.062], [1.153, 7.375, 9.721], [1.831, 2.448, 7.854], [2.395, 4.809, 8.636], [8.723, 10.683, 2.762], [7.834, 3.078, 8.294], [3.438, 7.356, 3.643], [10.096, 9.463, 4.853], [8.689, 6.907, 5.004], [1.629, 0.439, 9.763], [2.89, 2.069, 2.629], [3.461, 5.74, 0.768], [6.494, 3.883, 5.459], [10.318, 9.32, 10.428], [1.042, 10.7, 2.181], [8.419, 8.22, 1.831], [9.368, 1.229, 0.688], [9.14, 4.123, 5.583], [10.649, 2.844, 2.576]], "Sn": [[9.607, 5.848, 6.556], [3.289, 3.487, 7.106], [9.85, 4.339, 1.476], [9.278, 9.029, 8.63], [7.875, 2.616, 6.284], [8.66, 1.769, 9.728], [4.576, 9.528, 10.662], [8.678, 0.039, 4.806], [7.276, 7.106, 0.52], [0.801, 3.656, 9.493], [3.002, 3.967, 1.787], [2.342, 6.184, 4.857], [0.502, 1.138, 7.089], [8.339, 5.025, 9.265], [4.417, 0.688, 2.435], [6.553, 10.451, 7.74], [1.569, 9.328, 9.842], [5.091, 1.993, 10.033], [0.769, 8.834, 6.149]], "Zn": [[1.135, 1.354, 3.452], [1.353, 6.374, 8.074], [10.218, 7.311, 0.094], [4.911, 6.352, 3.146], [7.147, 9.468, 2.556], [4.032, 7.909, 7.622], [1.815, 6.623, 0.709], [6.165, 4.302, 1.406], [10.051, 10.348, 1.317], [5.828, 5.356, 6.598], [5.025, 3.092, 4.382], [1.793, 1.116, 0.712]]}}, "structure_relaxed_by_dft": {"cubic_cell_side_angstrom": 10.788, "positions_angstrom": {"In": [[7.907, 1.751, 2.197], [7.672, 5.167, 3.975], [6.911, 8.018, 5.633], [9.904, 7.595, 3.331], [2.153, 8.888, 2.782], [4.447, 5.243, 9.733], [0.138, 3.87, 4.383], [3.933, 0.074, 5.756]], "O": [[3.944, 0.735, 0.444], [5.133, 9.348, 6.667], [7.853, 9.035, 7.15], [6.562, 6.197, 2.199], [6.896, 1.972, 0.042], [10.422, 2.074, 8.736], [1.031, 7.776, 4.4], [0.729, 5.355, 5.854], [5.516, 9.91, 1.682], [8.116, 10.695, 9.061], [9.247, 0.969, 6.581], [1.914, 10.527, 6.218], [3.421, 9.007, 9.032], [0.137, 9.943, 7.832], [5.998, 6.402, 4.888], [3.647, 4.913, 5.783], [0.705, 2.002, 5.207], [3.511, 10.314, 3.778], [1.994, 2.941, 0.203], [6.591, 5.297, 10.31], [8.254, 1.931, 4.378], [7.037, 9.702, 4.5], [6.466, 1.122, 6.472], [8.934, 5.897, 0.498], [7.882, 3.831, 2.237], [7.782, 5.77, 7.443], [10.305, 5.058, 8.406], [9.777, 5.448, 3.194], [1.871, 4.813, 3.344], [5.302, 0.141, 9.193], [2.328, 7.499, 6.654], [2.818, 8.933, 0.764], [4.671, 4.375, 2.949], [0.555, 7.728, 1.777], [9.296, 3.606, 10.418], [4.887, 6.246, 7.989], [3.917, 2.135, 5.718], [4.728, 3.268, 8.519], [8.473, 7.472, 9.565], [0.612, 5.038, 0.351], [5.792, 8.014, 10.387], [10.36, 7.587, 7.296], [4.639, 3.517, 0.44], [5.887, 1.769, 3.051], [1.154, 7.367, 9.712], [1.818, 2.463, 7.832], [2.405, 4.81, 8.644], [8.734, 10.674, 2.76], [7.824, 3.082, 8.289], [3.434, 7.357, 3.632], [10.11, 9.471, 4.849], [8.692, 6.912, 5.006], [1.646, 0.438, 9.717], [2.894, 2.074, 2.651], [3.464, 5.74, 0.775], [6.488, 3.886, 5.448], [10.319, 9.311, 10.417], [1.047, 10.697, 2.173], [8.416, 8.221, 1.828], [9.375, 1.23, 0.685], [9.139, 4.12, 5.591], [10.646, 2.839, 2.579]], "Sn": [[9.608, 5.848, 6.557], [3.29, 3.495, 7.108], [9.842, 4.339, 1.478], [9.274, 9.024, 8.626], [7.861, 2.619, 6.282], [8.653, 1.776, 9.727], [4.57, 9.517, 10.656], [8.689, 0.047, 4.802], [7.276, 7.097, 0.524], [0.806, 3.664, 9.493], [2.997, 3.962, 1.787], [2.341, 6.182, 4.852], [0.497, 1.135, 7.096], [8.334, 5.027, 9.256], [4.409, 0.688, 2.432], [6.558, 10.451, 7.737], [1.572, 9.324, 9.823], [5.078, 1.984, 10.037], [0.779, 8.836, 6.143]], "Zn": [[1.127, 1.366, 3.438], [1.369, 6.374, 8.062], [10.22, 7.312, 0.094], [4.912, 6.354, 3.136], [7.141, 9.472, 2.55], [4.047, 7.901, 7.611], [1.82, 6.623, 0.706], [6.163, 4.285, 1.412], [10.051, 10.338, 1.312], [5.805, 5.355, 6.586], [5.012, 3.095, 4.374], [1.777, 1.102, 0.692]]}}, "run_times": ["melt and quench on the learned potential PET-MAD-S 1.6 (with VASP's single points, to correct its pressure), 6 runs (98 to 103 atoms): 2,096 to 5,573 s each on 16 vCPUs (AMD EPYC, Intel Xeon).", "r²SCAN+rVV10 relaxation in VASP, 6 runs (98 to 103 atoms): 915 to 2,645 s each on 16 vCPUs (AMD EPYC, Intel Xeon).", "r²SCAN response to a field in VASP, 4 runs (98 to 103 atoms): 2,145 to 4,052 s each on 16 vCPUs (AMD EPYC, Intel Xeon).", "r²SCAN+rVV10 force constants in VASP, 4 runs (98 to 103 atoms): 1,859 to 5,347 s each on 16 vCPUs (AMD EPYC, Intel Xeon).", "r²SCAN+rVV10 elastic constants in VASP, 6 runs (98 to 103 atoms): 2,809 to 8,061 s each on 16 vCPUs (AMD EPYC, Intel Xeon).", "HSE06 levels in VASP, 4 runs (98 to 103 atoms): 212 to 407 s each on 16 vCPUs (AMD EPYC, Intel Xeon).", "r²SCAN optical spectrum in VASP, 4 runs (98 to 103 atoms): 1,521 to 1,975 s each on 16 vCPUs (AMD EPYC, Intel Xeon)."]}